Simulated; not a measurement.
{"formula": "Ca3MgPd8", "space_group": "R3m", "property": "plasma frequency and Fermi velocity", "method": {"name": "r²SCAN", "program": "The DFT code and BoltzTraP2 26.3.1", "known_error": "In our tests on 28 metals, its plasma frequencies missed the measured ones by 13% in the median and were mostly too high, most of all in the magnets Fe and FeSn, at 1.7 and 2.6 times the measured."}, "notes": ["BoltzTraP2 interpolated the bands from 5538 irreducible k-points. The sums over the Fermi surface are at 300 K, without spin–orbit coupling. The plasma frequency is Drude's, unscreened. All electrons are taken to have one mean free path λ, which isn't calculated. Correlations that make electrons heavier are left out."], "structure": {"cell": {"a": 5.377, "c": 26.35}, "sites": [["Ca", "3a", 0, 0, 0], ["Ca", "3a", 0, 0, 0.1269], ["Ca", "3a", 0, 0, 0.5062], ["Mg", "3a", 0, 0, 0.6297], ["Pd", "3a", 0, 0, 0.3147], ["Pd", "3a", 0, 0, 0.8151], ["Pd", "9b", 0.1663, 0.8337, 0.8995], ["Pd", "9b", 0.1676, 0.8324, 0.3972]], "relaxed_in": "r²SCAN", "starting_structure": "a calculated one from the Alexandria database"}, "values": {"plasma_frequency_eV": 3.78, "rms_fermi_velocity_1e5_m_per_s": 4.13, "resistivity_times_mean_free_path_1e-16_ohm_m2": 15.1, "lowest_plasma_frequency_eV": 3.74, "highest_plasma_frequency_eV": 3.8, "resistivity_times_mean_free_path_along_best_axis_1e-16_ohm_m2": 14.9, "resistivity_times_mean_free_path_along_worst_axis_1e-16_ohm_m2": 15.2}, "ground_state": {"method": "r²SCAN", "program": "dft", "energy_above_hull_meV_per_atom": 45, "magnetic_order": "none"}, "notes_on_the_results": {"notes": ["The plasma frequency is 3.80 eV in the ab plane and 3.74 along c, with a root mean square of 3.78. On their own k-mesh, these sums have 0.59 states per eV and atom at the Fermi level.", "The resistivity times λ is 15.2 × 10⁻¹⁶ Ω m² in the ab plane and 14.9 along c, with a harmonic mean of 15.1."]}, "run_times": {"this_property": ["r²SCAN single point with band energies (12 atoms, 242 k-points, bands at 48 k-points): 65 s on 4 vCPUs (Intel Xeon).", "r²SCAN single point with band energies, 17 runs (12 atoms, 242 k-points): from 21 s (bands at 98 k-points) to 7.6 min (bands at 791 k-points) on 16 vCPUs, summing to 28 min.", "BoltzTraP2, band interpolation and Boltzmann transport, 5 runs (12 atoms, 8 bands): from 3 s (48 irreducible k-points) to 16 s (1,794 irreducible k-points) on 4 vCPUs (AMD EPYC), summing to 30 s.", "BoltzTraP2, band interpolation and Boltzmann transport (12 atoms, 8 bands, 5,538 irreducible k-points): 1.9 min on 32 vCPUs (Intel Xeon).", "Together these used 8.5 vCPU-hours."]}}